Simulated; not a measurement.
{"formula": "Rb3SbS4", "space_group": "Pnma", "property": "Bader charges", "method": {"name": "r²SCAN+rVV10, with Bader's analysis of the density", "program": "our DFT code", "known_error": "In our tests on over 100 crystals, our DFT code's and VASP's mean charges of an element differed by 0.01 e in the median, and by about 0.3 e at most, in perchlorates, where our DFT code's match a calculation with all the electrons."}, "notes": ["A Bader charge is not an oxidation state: in a salt it's usually smaller, and in an alloy it also counts how the atoms share the space.", "Our own script averages the atoms' charges, and gives any maximum of the density on a bond between two like atoms of a non-metal or metalloid to those atoms.", "The values leave out spin–orbit coupling.", "The remaining notes are on the crystal's structure and ground state.", "The gap in r²SCAN+rVV10 is typically 20 to 30% too narrow, by our tests."], "caution": "The crystal's structure or ground state is in some doubt; see the notes after the results.", "structure": {"cell": {"a": 9.541, "b": 11.051, "c": 9.721}, "sites": [["Rb", "4c", 0.1408, 0.25, 0.0845], ["Rb", "8d", 0.0547, 0.5428, 0.2969], ["Sb", "4c", 0.2206, 0.25, 0.5188], ["S", "4c", -0.0014, 0.25, 0.4138], ["S", "4c", 0.191, 0.25, 0.7576], ["S", "8d", 0.159, 0.5743, 0.9583]], "relaxed_in": "r²SCAN+rVV10", "starting_structure": "a measured one from the Crystallography Open Database"}, "values": {"mean_charges_e": {"Rb": 0.83, "Sb": 1.63, "S": -1.03}, "mean_basin_volumes_Å3": {"Rb": 28.9, "Sb": 18.8, "S": 37.6}}, "ground_state": {"method": "r²SCAN+rVV10", "program": "our DFT code", "energy_above_hull_meV_per_atom": 0, "magnetic_order": "none"}, "notes_on_the_results": {"notes": ["The remaining notes are on the crystal's structure and ground state.", "Only estimates put some other structures of this formula higher, so one may still be lower. They rest on stored DFT results in our DFT code's r²SCAN, shifted by a fit to the scale of our DFT code's r²SCAN+rVV10. Only the shift depends on structures that a learned potential relaxed."]}, "run_times": {"this_property": ["Our DFT code, r²SCAN+rVV10 single point with Bader charges (32 atoms, 36 k-points): 31 s on 16 vCPUs (AMD EPYC)."]}}